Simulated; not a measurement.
{"formula": "NaCrPuO6", "space_group": "P2_1/c", "property": "band gap", "method": {"name": "HSE06, without phonons or spin–orbit coupling", "program": "dft", "known_error": "We have no test on such magnets, and in our tests on four magnetic dioxides of actinides HSE06 missed the measured gap by 0.3 eV on average."}, "notes": ["Whether the gap is direct is judged in the zone of the magnetic cell, which is twice as large as the crystal's primitive cell and folds its bands.", "Spin–orbit coupling, which is left out, splits a partly filled f shell, and may change this gap markedly.", "The remaining notes are on the crystal's structure and ground state.", "A partly filled 5f shell has several states in r²SCAN, and a calculation can end in one that is up to 0.1 eV per atom above the lowest, with another gap and another ranking of the magnetic orders. An order of the 5f electrons can distort a crystal far more here than it really does: in our tests it strained a cubic one by 3.5%.", "r²SCAN puts the filled 5f levels of plutonium too high and the empty ones too low, so the real gap may be much wider than r²SCAN's, as it was by 1.5 to 2 eV in our tests of three dioxides.", "r²SCAN can choose the wrong magnetic order, or give one to a crystal that really has none."], "caution": "The crystal's structure or ground state is in some doubt; see the notes after the results.", "values": {"band_gap_eV": 2.97, "gap_type": "indirect, but nearly direct", "least_direct_gap_eV": 2.99, "band_gap_with_spin_orbit_eV": null}, "structure": {"cell": {"a": 5.107, "b": 11.478, "c": 8.893, "beta": 97.49}, "sites": [["Na", "4e", 0.2197, 0.1898, 0.4927], ["Cr", "4e", 0.2912, 0.6704, 0.7187], ["Pu", "4e", 0.2707, 0.5741, 0.3354], ["O", "4e", 0.0205, 0.0564, 0.2986], ["O", "4e", 0.0894, 0.6141, 0.5785], ["O", "4e", 0.1235, 0.7194, 0.8501], ["O", "4e", 0.4252, 0.1063, 0.0429], ["O", "4e", 0.4271, 0.7095, 0.1622], ["O", "4e", 0.4734, 0.0805, 0.7075]], "relaxed_in": "r²SCAN", "starting_structure": "a calculated one from the Alexandria database"}, "ground_state": {"method": "r²SCAN", "program": "dft", "energy_above_hull_meV_per_atom": 12, "band_gap_eV": 1.12, "band_gap_with_spin_orbit_eV": 0.86, "magnetic_order": "antiferromagnetic", "kind_of_order_is_decided_in_this_method": false}, "notes_on_the_results": {"notes": ["HSE06 with spin–orbit coupling isn't set up here for magnets. The change that the coupling makes in r²SCAN would leave a gap of 2.71 eV, but what it does to this partly filled shell there needn't hold in HSE06.", "The remaining notes are on the crystal's structure and ground state.", "The crystal's relaxation began in space group P-31c with 18 atoms in the primitive cell, and didn't keep that symmetry.", "The ground state's moments on plutonium are the spins alone, without the orbital moments that spin–orbit coupling brings. The real moments on plutonium, and their order, may be quite different, or they may vanish.", "The magnetic order is undecided, since a start with parallel spins from this structure ends lower.", "Against the structure on which the magnetic orders were first compared, the lowest one's relaxation strains the crystal by up to 17.6% and shifts atoms by up to 1.06 Å.", "Relaxed from the crystal's structure, a start with parallel spins ends as low or lower, so the magnetic order is in doubt.", "The ground state's band edges weren't searched for again with spin–orbit coupling, so its gap with that may be too wide."]}, "run_times": {"this_property": ["HSE06 single point with band energies, 2 runs (72 atoms, 4 k-points, bands at 6 k-points, spin-polarised): 59 to 62 min each on 32 vCPUs (Intel Xeon).", "PBEsol+U single point, 2 runs (72 atoms, 4 k-points, spin-polarised): 4.5 to 5.6 min each on 4 vCPUs (Intel Xeon).", "PBEsol+U search for the lowest filling of the orbitals (72 atoms, 4 k-points, spin-polarised, light settings): 17 min on 16 vCPUs (Intel Xeon).", "Together these used 70 vCPU-hours."]}}